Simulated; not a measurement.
{"formula": "LaAu8Bi3", "space_group": "R3m", "property": "plasma frequency and Fermi velocity", "method": {"name": "r²SCAN", "program": "The DFT code and BoltzTraP2 26.3.1", "known_error": "In our tests on 28 metals, its plasma frequencies missed the measured ones by 13% in the median and were mostly too high, most of all in the magnets Fe and FeSn, at 1.7 and 2.6 times the measured."}, "notes": ["BoltzTraP2 interpolated the bands from 663 irreducible k-points. The sums over the Fermi surface are at 300 K, without spin–orbit coupling. The plasma frequency is Drude's, unscreened. All electrons are taken to have one mean free path λ, which isn't calculated. Correlations that make electrons heavier are left out."], "structure": {"cell": {"a": 5.685, "c": 28.14}, "sites": [["La", "3a", 0, 0, 0], ["Au", "3a", 0, 0, 0.1875], ["Au", "3a", 0, 0, 0.687], ["Au", "9b", 0.1661, 0.8339, 0.2712], ["Au", "9b", 0.1674, 0.8326, 0.7702], ["Bi", "3a", 0, 0, 0.3799], ["Bi", "3a", 0, 0, 0.5025], ["Bi", "3a", 0, 0, 0.8712]], "relaxed_in": "r²SCAN", "starting_structure": "a calculated one from the Alexandria database"}, "values": {"plasma_frequency_eV": 2.37, "rms_fermi_velocity_1e5_m_per_s": 4.54, "resistivity_times_mean_free_path_1e-16_ohm_m2": 43.3, "lowest_plasma_frequency_eV": 2.36, "highest_plasma_frequency_eV": 2.38, "resistivity_times_mean_free_path_along_best_axis_1e-16_ohm_m2": 42.8, "resistivity_times_mean_free_path_along_worst_axis_1e-16_ohm_m2": 44.1}, "ground_state": {"method": "r²SCAN", "program": "dft", "energy_above_hull_meV_per_atom": 51, "magnetic_order": "none"}, "notes_on_the_results": {"notes": ["The plasma frequency is 2.38 eV in the ab plane and 2.36 along c, with a root mean square of 2.37. On their own k-mesh, these sums have 0.23 states per eV and atom at the Fermi level.", "The resistivity times λ is 42.8 × 10⁻¹⁶ Ω m² in the ab plane and 44.1 along c, with a harmonic mean of 43.3.", "The remaining notes are on the crystal's structure and ground state.", "Spin–orbit coupling takes the ground state's density of states at the Fermi level from 0.23 to 0.30 per eV per atom."]}, "run_times": {"this_property": ["r²SCAN single point with band energies (12 atoms, 196 k-points, bands at 35 k-points): 30 s on 4 vCPUs (AMD EPYC).", "r²SCAN single point with band energies, 6 runs (12 atoms, 196 k-points): from 17 s (bands at 98 k-points) to 74 s (bands at 320 k-points) on 16 vCPUs, summing to 4.3 min.", "BoltzTraP2, band interpolation and Boltzmann transport, 4 runs (12 atoms, 5 bands): from 3 s (98 irreducible k-points) to 6 s (663 irreducible k-points) on 4 vCPUs (AMD EPYC), summing to 16 s.", "Together these used 73 vCPU-minutes."]}}